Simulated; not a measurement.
{"formula": "AuRhCl4", "space_group": "C2/c", "property": "Bader charges", "method": {"name": "r²SCAN+rVV10, with Bader's analysis of the density", "program": "our DFT code", "known_error": "In our tests on over 100 crystals, our DFT code's and VASP's mean charges of an element differed by 0.01 e in the median, and by about 0.3 e at most, in perchlorates, where our DFT code's match a calculation with all the electrons."}, "notes": ["A Bader charge is not an oxidation state: in a salt it's usually smaller, and in an alloy it also counts how the atoms share the space.", "Our own script averages the atoms' charges, and gives any maximum of the density on a bond between two like atoms of a non-metal or metalloid to those atoms.", "The values leave out spin–orbit coupling.", "The remaining notes are on the crystal's structure and ground state.", "In our tests on compounds of Rh, Ir, Pd, Pt or Au with oxygen or a halogen, the gap in r²SCAN+rVV10 was typically 30 to 50% narrower than HSE06's, which may itself be too wide."], "values": {"mean_charges_e": {"Au": 0.39, "Rh": 1.0, "Cl": -0.35}, "mean_basin_volumes_Å3": {"Au": 31.7, "Rh": 13.2, "Cl": 26.4}}, "structure": {"cell": {"a": 6.615, "b": 16.237, "c": 5.986, "beta": 89.98}, "sites": [["Au", "4e", 0, 0.1559, 0.25], ["Rh", "4e", 0, 0.5526, 0.25], ["Cl", "8f", 0.2006, 0.4517, 0.0728], ["Cl", "8f", 0.1927, 0.3434, 0.5821]], "relaxed_in": "r²SCAN+rVV10", "starting_structure": "a calculated one from the Alexandria database"}, "ground_state": {"method": "r²SCAN+rVV10", "program": "our DFT code", "energy_above_hull_meV_per_atom": 70, "magnetic_order": "none"}, "notes_on_the_results": {"notes": ["The basins leave out 6% of the cell, where the density is under 0.001 electrons per bohr³."]}, "run_times": {"this_property": ["Our DFT code, r²SCAN+rVV10 single point with Bader charges (12 atoms, 135 k-points): 16 s on 16 vCPUs (Intel Xeon)."]}}